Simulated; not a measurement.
{"formula": "Pd8AlTe2", "space_group": "C2/m", "property": "electric field gradients and quadrupole couplings", "method": {"name": "r²SCAN", "program": "our DFT code", "known_error": "In our tests on 74 crystals, 83 quadrupole couplings of various elements lay typically 10% from the measured ones, and within 25% four times in five, though small ones can be far off."}, "notes": ["The gradients are for atoms at rest. Vzz is the tensor's principal value of largest size. A coupling is the size of eQVzz/h, for the isotope's tabulated quadrupole moment Q (Stone, IAEA, INDC(NDS)-0833, 2021). A site's number counts its element's sites in the structure's order.", "Spin–orbit coupling is left out, which can move the gradients at and beside Te. In our tests it moved some heavy elements' by next to nothing, and Bi's in Bi₂Se₃ by over half."], "caution": "Some of these results are doubtful; see the notes after them.", "structure": {"cell": {"a": 14.298, "b": 4.238, "c": 6.586, "beta": 113.89}, "sites": [["Pd", "4i", 0.0848, 0, 0.431], ["Pd", "4i", 0.1681, 0, 0.9414], ["Pd", "4i", 0.3209, 0, 0.7354], ["Pd", "4i", 0.4711, 0, 0.184], ["Al", "2a", 0, 0, 0], ["Te", "4i", 0.3251, 0, 0.3305]], "relaxed_in": "r²SCAN", "starting_structure": "a calculated one from the Alexandria database"}, "values": {"sites": {"Pd1": {"Vzz_1e21_V_per_m2": -4.0, "asymmetry": 0.7, "isotope": "105Pd", "quadrupole_coupling_size_MHz": 63.8, "highest_NQR_line_MHz": 17.7}, "Pd2": {"Vzz_1e21_V_per_m2": 2.89, "asymmetry": 0.19, "isotope": "105Pd", "quadrupole_coupling_size_MHz": 46.0, "highest_NQR_line_MHz": 13.7}, "Pd3": {"Vzz_1e21_V_per_m2": 0.96, "asymmetry": 0.38, "isotope": "105Pd", "quadrupole_coupling_size_MHz": 15.4, "highest_NQR_line_MHz": 4.48}, "Pd4": {"Vzz_1e21_V_per_m2": -3.64, "asymmetry": 0.95, "isotope": "105Pd", "quadrupole_coupling_size_MHz": 58.0, "highest_NQR_line_MHz": 15.5}, "Al": {"Vzz_1e21_V_per_m2": 1.82, "asymmetry": 0.71, "Vzz_axis": "at 89° to its shortest bond (to Pd)", "isotope": "27Al", "quadrupole_coupling_size_MHz": 6.46, "highest_NQR_line_MHz": 1.79}, "Te": {"Vzz_1e21_V_per_m2": 3.8, "asymmetry": 0.51}}}, "ground_state": {"method": "r²SCAN", "program": "our DFT code", "energy_above_hull_meV_per_atom": 24, "magnetic_order": "none"}, "notes_on_the_results": {"notes": ["By Löwdin's projections, Al's p orbital along the axis of Vzz holds 0.69 electrons, and the two across it 0.75 each on average. These counts move charge from anions to cations, so they compare only between sites with like neighbours, and to about 0.03 electron. In our tests an imbalance of under 0.2 electron followed the gradient poorly.", "The gradient at Pd1, Pd2, Pd3 and Pd4 is what is left of large parts that cancel. In our repeats of gradients over 0.3 × 10²¹ V/m² that passed our other checks, our DFT code's and VASP's sizes differed by over a quarter at 3 of 36 sites of Pd and 12 of 55 of Pt.", "At Pd1, Pd2, Pd3, Pd4 and Te, a coarser mesh of k-points may change the gradient by up to a quarter, or by 0.04 × 10²¹ V/m² where it is small.", "Where the asymmetry is near 1, Vzz's sign and axis say little."]}, "run_times": {"this_property": ["Our DFT code, r²SCAN single point with electric field gradients, 2 runs (11 atoms): 13 s (480 k-points) and 28 s (1,024 k-points) on 16 vCPUs (AMD EPYC).", "Our DFT code, r²SCAN single point (11 atoms, 480 k-points): 21 s on 16 vCPUs (AMD EPYC).", "Together these used 17 vCPU-minutes."]}}